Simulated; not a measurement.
{"formula": "InF3", "space_group": "R-3c", "property": "relaxed structure and ground state", "method": {"name": "MS2", "program": "VASP 6.6.1", "in_general": "The crystal is relaxed with density functional theory in VASP, a plane-wave PAW code, using MS2, a meta-GGA functional, with spin. DFT starts from a learned potential's guess (PET-MAD or PET-OMat) where that lies near the starting structure, and from the starting structure too where the guess goes far. A few collinear magnetic orders are tried wherever a moment survives, and the relaxation keeps the starting symmetry unless such an order lowers it. All this is at 0 K, for perfectly ordered crystals, without zero-point energy, spin–orbit coupling, a Hubbard U or long-range dispersion forces. VASP gives the energies, forces and stresses, and our own optimiser moves the atoms and the cell, with the stress corrected for the finite cutoff. In our tests, runs on one structure settled in states up to 0.17 eV per atom apart, and volumes were up to 8% too small."}, "structure": {"cell": {"a": 5.405, "c": 14.505}, "sites": [["In", "6b", 0, 0, 0], ["F", "18e", 0.3777, 0, 0.25]], "relaxed_in": "MS2", "starting_structure": "a measured one from the Crystallography Open Database", "before_relaxation": {"space_group": "R-3c", "cell": {"a": 5.41, "c": 14.377}, "sites": [["In", "6b", 0, 0, 0], ["F", "18e", 0.3916, 0, 0.25]]}}, "values": {"volume_Å3_per_atom": 15.29, "density_g_per_cm3": 4.67, "formation_energy_eV_per_atom": -2.481, "band_gap_eV": 4.66, "least_direct_gap_eV": 4.71, "magnetic_order": "none"}, "measured": ["Measured at an unlisted temperature: a = 5.410 Å and c = 14.377 Å (Hoppe and Kissel, Journal of Fluorine Chemistry 24, 327, 1984; COD 1535574). The relaxed volume is 0.7% larger. In the measured cell, the relaxed fractional coordinates put every atom within 0.08 Å of its measured place."], "notes_on_the_results": {"notes": ["Relaxed InF₃: space group R-3c, 8 atoms in the primitive cell, 15.29 Å³ per atom, 4.67 g/cm³", "Neighbours: In has 6 F at 2.08 Å [InF₆ octahedron]. F has 2 In at 2.08 Å (143° apart). The shortest In–In distance is 3.95 Å.", "DFT ends in this structure both from the starting structure and from a learned potential's guess.", "Formation energy: −2.481 eV per atom, from tetragonal In (space group I4/mmm) and F₂ molecules.", "Magnetism: no moments survive from a start with parallel spins.", "Band gap (MS2): 4.66 eV, indirect, from the zone-boundary point k = (0, 0.5, 1) to Γ. The least direct gap is 4.71 eV, at Γ. Here k is in the reciprocal axes of the conventional cell."]}, "run_times": {"this_calculation": ["VASP, MS2 single point, 3 runs (8 atoms): from 1.9 min (50 k-points, spin-polarised, light settings) to 2.5 min (196 k-points) on 4 vCPUs (AMD EPYC), summing to 6.4 min.", "The learned potential PET-OMat, finite-difference Hessian to precondition DFT's relaxation, 2 runs (8 atoms): 11 to 12 s each on 4 vCPUs (AMD EPYC).", "VASP, MS2 relaxation, 2 runs (8 atoms, 5 steps): 4.4 min (3×3×3 k-mesh) and 4.8 min (50 k-points) on 4 vCPUs (AMD EPYC).", "VASP, MS2 single point with band energies (8 atoms, 108 k-points, bands at 70 k-points): 6.0 min on 4 vCPUs (AMD EPYC).", "Together these used 88 vCPU-minutes."]}}